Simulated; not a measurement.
{"property": "binding energies and charge levels of a defect pair", "host": "bulk 2H-WSe₂", "formula": "WSe2", "space_group": "P6_3/mmc", "defect": "Ta on a site of W next to a vacancy of Se", "symbol": "Ta_W–v_Se", "method": "The defects' values and the gaps are calculated by DFT, and not measured. The main ones are the hybrid HSE06's, with r²SCAN's beside them where those were obtained. The program is the DFT code, a plane-wave PAW code, at 420 eV, with one mean-value k-point in each supercell. In every functional the cell is held at the measured lattice, and the host's sites and the distances between them are r²SCAN's. At each charge r²SCAN relaxed many starts in the small cell (sites, bonds made or broken, spins and random moves), and the best of those in the main cell. HSE06 then relaxed the best few at the charges that might be stable, with further starts where a carrier might settle on one atom. Charged cells have Kumagai and Oba's correction (Phys. Rev. B 89, 195205), by our own code, with the static permittivity. Band edges are the perfect crystal's in the same functional, a hybrid's from a coarse mesh plus r²SCAN's change to a fine one, and they aren't shifted to the measured gap. As a check of the size, r²SCAN's lowest structures were relaxed again in the large cell. There is no spin–orbit coupling, dispersion term or vibrational energy. Each run's spin is collinear and fixed. Open shells with no net spin were tried only on dangling bonds in a covalent crystal, or where some moments had turned over by themselves. Holes on separate anions were mostly tried only with parallel spins, so their net spin is undecided.", "known_error": "Against 60 measured levels of pairs, most of them in Si and none a deep one in an oxide, this method's HSE06 missed by 0.09 eV on average and by at most 0.42, so close levels or spins may be in the wrong order, and 14 of the 60 came out metastable or at or beyond a band's edge. Against 18 measured binding energies HSE06 missed by 0.21 eV on average and by at most 0.74, nearly always binding too strongly. Other functionals' values weren't checked against measurements. Levels in wide-gap oxides and nitrides are probably less sure, since they move with the share of exact exchange. The large cell moved about 95% of r²SCAN's levels and bindings by 0.09 eV or less, though it tends to move a layered host's further. Searching 61 defects again, with three times the random moves, found a lower state in HSE06 for 5 of them, by 0.2 to 0.5 eV, and at 7 of 183 stable charges.", "definitions": "The two parts are nearest neighbours of their kinds of site, and an interstitial lies beside its partner or on an atom beside it. A binding energy is the separate parts' energy less the pair's, so it's positive where they attract. At a fixed charge the parts share it in the cheapest way that their counted states allow, which may leave a hole (h⁺) or an electron (e⁻) to the crystal. At a given Fermi level each has its own stable charge, and electrons come and go at that level. A neutral defect is the lowest of its neutral state and its charged ones with their carriers given to the crystal, at the band's edge or self-trapped. Each charge has the lowest sites, shape and spin that were found for it, so a level may join states on unlike sites. Levels are thermodynamic. Stable charges, structures and unlabelled values are HSE06's. A level at or just beyond an edge is of a localised state, and may lie inside the real gap, above all where HSE06's is too narrow. Another functional's values are for the same charges, from its own valence band, and may lie outside its own gap. They're left out where no such state was obtained in it, or its lowest isn't counted. A state isn't counted if a carrier has over 30% of its weight spread on the far half of the atoms, so shallow, hydrogen-like levels are missing, and such a donor or acceptor shows as charged across the gap. Nor is one in which the host breaks down at an extreme charge, by joining its anions with more holes than the parts bring or by further atoms leaving their sites, though most that have a milder charge's shape do count, as do most pairs with v_O at +2. Such states weren't searched in full. A state's energy is its cell's less the perfect cell's, with its electrons exchanged at the valence band's top and no reservoir for its atoms. Its nearest atoms are in Å from its middle. An atom's moment is the spin in its share of the cell, which can be a neighbour's dangling bond's. A small v is a vacancy.", "notes_with_values_in_HSE06_unless_they_name_another_method": ["Some of these results are doubtful; see the notes after them."], "band_gap_eV": {"HSE06": 1.45, "r2SCAN": 1.1}, "binding_energies": {"at_fixed_charge": [{"reaction": "Ta_W(-1) + v_Se(0) → Ta_W–v_Se(-1)", "binding_eV": {"HSE06": 0.09, "r2SCAN": 0.07, "r2SCAN_in_the_large_cell": 0.06}}], "by_fermi_level_in_HSE06": [{"fermi_level": "the valence band's top", "reaction": "Ta_W(-1) + v_Se(0) → Ta_W–v_Se(-1)", "binding_eV": {"HSE06": 0.09}}, {"fermi_level": "mid-gap", "reaction": "Ta_W(-1) + v_Se(0) → Ta_W–v_Se(-1)", "binding_eV": {"HSE06": 0.09}}, {"fermi_level": "the conduction band's bottom", "reaction": "Ta_W(-1) + v_Se(-1) → Ta_W–v_Se(-1) + e⁻", "binding_eV": {"HSE06": -0.21}}], "between_neutral_defects_in_HSE06": {"binding_eV": {"HSE06": 0.09}, "with_their_carriers_in_the_crystal": ["Ta_W–v_Se(-1)", "Ta_W(-1)"]}, "further_apart_in_r2SCAN": {"charge": -1, "about": "Some pairings beyond nearest neighbours, on the nearest pair's kinds of site, each relaxed once at its spin, with no search. A negative energy means that it's bound more strongly.", "pairings": [{"sites_apart_Å": 4.14, "energy_above_the_nearest_pair_eV": {"r2SCAN": 0.02}}, {"sites_apart_Å": 4.81, "energy_above_the_nearest_pair_eV": {"r2SCAN": 0.08}}, {"sites_apart_Å": 5.28, "energy_above_the_nearest_pair_eV": {"r2SCAN": 0.05}}]}}, "stable_charges_in_HSE06": [-1], "charge_transition_levels": [], "parts_alone": {"Ta_W": {"stable_charges_in_HSE06": [-1], "charge_transition_levels": []}, "v_Se": {"stable_charges_in_HSE06": [0, -1], "charge_transition_levels": [{"transition": "(0/-1)", "above_valence_band_eV": {"HSE06": 1.15, "r2SCAN": 0.97, "r2SCAN_in_the_large_cell": 0.95}, "below_conduction_band_in_HSE06_eV": 0.3}]}}, "states": [{"method": "HSE06", "charge": -1, "stable_for_fermi_levels_eV": [0.0, 1.45], "net_spin_μB": 0, "structure": "One Ta lies on a 6-fold site of W, with 5 Se at 2.53 to 2.56 Å and 2 W at 3.10 Å. A 3-fold site of Se is empty, 2.47 Å from the Ta.", "energy_eV": {"HSE06": 5925.612}, "of_which_Kumagai_Oba_correction_eV": 0.26, "nearest_atoms": ["Ta -0.77 -0.45 0.86", "W 0.80 2.23 0.87", "W 2.33 -0.43 0.87", "Se 0.80 0.46 2.63", "Se -2.51 0.44 2.49", "Se -0.87 -2.40 2.49", "Se -0.83 -2.35 -0.85", "Se -2.45 0.45 -0.85", "Se -0.81 3.20 -0.82", "Se 2.37 -2.30 -0.82", "Se 2.37 3.20 -0.83", "Se 3.96 0.45 -0.83", "W 0.78 -3.32 0.82", "W -2.48 2.34 0.82", "W -4.14 -0.51 0.79", "W -2.51 -3.34 0.80"]}, {"method": "HSE06", "charge": -2, "stable_for_fermi_levels_eV": null, "net_spin_μB": 1, "structure": "One Ta lies on a 6-fold site of W, with 5 Se at 2.53 to 2.56 Å and 2 W at 3.06 to 3.08 Å. A 3-fold site of Se is empty, 2.41 Å from the Ta. Its largest moments, in μB, are 0.49 on W and 0.47 on W.", "energy_eV": {"HSE06": 5927.262}, "of_which_Kumagai_Oba_correction_eV": 0.776}, {"method": "HSE06", "charge": -3, "stable_for_fermi_levels_eV": null, "net_spin_μB": 0, "structure": "One Ta lies on a 6-fold site of W, with 5 Se at 2.52 to 2.58 Å and 2 W at 2.99 to 3.05 Å. A 3-fold site of Se is empty, 2.35 Å from the Ta.", "energy_eV": {"HSE06": 5929.434}, "of_which_Kumagai_Oba_correction_eV": 1.469}], "search": {"charges_tried": [-5, -4, -3, -2, -1, 0, 1], "r2SCAN_relaxations_in_the_small_cell": 355, "r2SCAN_relaxations_in_the_main_cell": 10, "HSE06_relaxations": 4}, "host_crystal": {"lattice": "measured (Schutte et al., Journal of Solid State Chemistry, 1987, doi:10.1016/0022-4596(87)90057-0), with the atoms relaxed in r²SCAN", "primitive_cell_Å": ["3.2820 0.0000 0.0000", "-1.6410 2.8423 0.0000", "0.0000 0.0000 12.9600"], "atoms_Å": ["W 0.0000 1.8949 3.2400", "W 1.6410 0.9474 9.7200", "Se 0.0000 1.8949 8.0526", "Se 1.6410 0.9474 4.9074", "Se 1.6410 0.9474 1.5726", "Se 0.0000 1.8949 11.3874"], "static_permittivity_in_r2SCAN_xx_yy_zz": [14.7, 14.7, 6.8], "supercells": {"small": {"atoms": 72, "nearest_image_Å": 11.4}, "main": {"atoms": 120, "nearest_image_Å": 13.1, "matrix": [[0, -4, 0], [1, 0, 1], [-5, -3, 0]], "k_point": [0.23, 0.27, 0.25]}, "large": {"atoms": 240, "nearest_image_Å": 18.3}}}, "notes_on_the_results": {"notes_with_values_in_HSE06_unless_they_name_another_method": ["Ta_W(0) has a state whose carrier is too diffuse for this cell (31% of it is on the far half of the atoms), which isn't counted. As the cell gives it, it would be stable by up to 0.09 eV, so a level near that band may be missing."]}, "run_times": ["search of many r²SCAN relaxations, four at a time, in the small cell, 12 runs (71 to 72 atoms): 1,399 to 4,504 s each on 16 vCPUs (AMD EPYC).", "r²SCAN relaxation, in the main cell, 17 runs: 88 to 387 s each on 8 vCPUs (AMD EPYC).", "HSE06 band edges, in the primitive cell (6 atoms): 15 s on 32 vCPUs (AMD EPYC).", "r²SCAN band edges, in the primitive cell, 2 runs (6 atoms): 6 to 10 s each on 32 vCPUs (AMD EPYC).", "HSE06 relaxation, in the main cell, 5 runs: 8 to 18 s each on one H100.", "r²SCAN relaxation, in the large cell, 2 runs: 6 to 8 s each on one H100."]}